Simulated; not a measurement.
{"formula": "BiGaTeO6", "space_group": "P312", "property": "electric field gradients and quadrupole couplings", "method": {"name": "r²SCAN", "program": "dft", "known_error": "In our tests on 74 crystals, 83 quadrupole couplings of various elements lay typically 10% from the measured ones, and within 25% four times in five, though small ones can be far off."}, "notes": ["The gradients are for atoms at rest. Vzz is the tensor's principal value of largest size. A coupling is the size of eQVzz/h, for the isotope's tabulated quadrupole moment Q (Stone, IAEA, INDC(NDS)-0833, 2021, and for Bi arXiv:2503.19488). The gradients are calculated with harder PAW data than usual, which can change the gradients at elements other than Bi by about a tenth.", "Spin–orbit coupling is left out, which can move the gradients at and beside Bi and Te. In our tests it moved some heavy elements' by next to nothing, and Bi's in Bi₂Se₃ by over half.", "The remaining notes are on the crystal's structure and ground state.", "With spin–orbit coupling a gap in r²SCAN is usually too narrow, so it needn't be nearer the real one than the gap without."], "caution": "Some of these results are doubtful; see the notes after them.", "values": {"sites": {"Bi": {"Vzz_1e21_V_per_m2": -9.9, "asymmetry": 0.0, "Vzz_axis": "along c", "isotope": "209Bi", "quadrupole_coupling_size_MHz": 101, "highest_NQR_line_MHz": 16.8}, "Ga": {"Vzz_1e21_V_per_m2": 2.15, "asymmetry": 0.0, "isotope": "69Ga", "quadrupole_coupling_size_MHz": 8.88, "highest_NQR_line_MHz": 4.44}, "Te": {"Vzz_1e21_V_per_m2": 2.91, "asymmetry": 0.0}, "O": {"Vzz_1e21_V_per_m2": 9.94, "asymmetry": 0.95, "isotope": "17O", "quadrupole_coupling_size_MHz": 6.16, "highest_NQR_line_MHz": 1.64}}}, "structure": {"cell": {"a": 5.163, "c": 5.009}, "sites": [["Bi", "1a", 0, 0, 0], ["Ga", "1d", "1/3", "2/3", 0.5], ["Te", "1f", "2/3", "1/3", 0.5], ["O", "6l", 0.3741, 0.0074, 0.2854]], "relaxed_in": "r²SCAN", "starting_structure": "a calculated one from the Open Quantum Materials Database"}, "ground_state": {"method": "r²SCAN", "program": "dft", "energy_above_hull_meV_per_atom": 0, "magnetic_order": "none"}, "notes_on_the_results": {"notes": ["By Löwdin's projections, Bi's p orbital along the axis of Vzz holds 0.49 electrons, and the two across it 0.46 each on average. These counts move charge from anions to cations, so they compare only between sites with like neighbours, and to about 0.03 electron. So small an imbalance says little about the gradient.", "Where the asymmetry is near 1, Vzz's sign and axis say little.", "The remaining notes are on the crystal's structure and ground state.", "Without spin–orbit coupling, a wide gap in r²SCAN of an oxide of Bi is typically within about 10% of the measured edge of absorption."]}, "run_times": {"this_property": ["r²SCAN single point with electric field gradients (9 atoms, 392 k-points, 800 eV cutoff): 17 s on 4 vCPUs (AMD EPYC).", "r²SCAN single point (9 atoms, 392 k-points): 9 s on 4 vCPUs (AMD EPYC).", "Together these used 1.7 vCPU-minutes."]}}